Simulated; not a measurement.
{"material": "amorphous Co₅₁Cr₃₄B₁₅", "nominal_atomic_percent": {"B": 15.0, "Co": 51.0, "Cr": 34.0}, "how_its_cells_were_made": "The learned potential PET-OMat-S 1.0 cooled 4 melts of about 100 atoms (starting temperature 2500 to 2700 K) at 68 to 74 K/ps, with its pressure corrected to DFT's, to 45% of their starting temperature, and then to 300 K in a few ps. VASP, in r²SCAN at one k-point, with collinear spin from a ferromagnetic start, then relaxed each glass's atoms and volume at 0 K. So fast a quench leaves more disorder than a real glass has, and the composition may really crystallise or unmix.", "cell": "Number 1 of 4. One cell's values scatter about the glass's.", "atoms_in_the_cell": {"B": 15, "Co": 51, "Cr": 34}, "structure": {"method": "A learned potential's quench, relaxed in r²SCAN by VASP.", "cubic_cell_side_angstrom": 10.231, "positions_angstrom": {"B": [[2.86, 7.99, 2.95], [5.24, 1.97, 6.83], [7.65, 4.42, 2.1], [1.97, 6.66, 5.56], [6.41, 3.25, 7.57], [0.34, 4.72, 3.8], [6.31, 4.42, 9.06], [9.19, 1.48, 8.04], [1.29, 8.11, 8.38], [1.45, 9.9, 5.87], [2.03, 3.08, 1.38], [6.4, 9.73, 1.16], [0.05, 9.62, 4.6], [9.05, 9.18, 9.77], [2.47, 3.92, 7.52]], "Co": [[3.13, 1.19, 2.22], [7.21, 0.66, 9.88], [8.45, 9.68, 1.36], [10.05, 4.72, 8.59], [2.39, 8.29, 6.72], [0.7, 1.86, 2.18], [3.42, 5.75, 6.75], [4.91, 7.94, 0.48], [9.4, 3.61, 2.64], [0.83, 6.4, 9.92], [6.5, 3.52, 0.7], [9.5, 7.71, 8.51], [5.65, 2.2, 9.1], [8.88, 4.74, 0.54], [1.49, 8.29, 4.38], [10.14, 8.42, 6.41], [7.81, 6.96, 4.76], [4.49, 4.13, 8.18], [5.62, 6.16, 5.71], [9.16, 8.4, 3.39], [2.8, 6.73, 1.15], [2.0, 1.09, 0.08], [6.43, 5.38, 3.56], [0.83, 8.95, 10.12], [3.23, 4.6, 1.99], [4.65, 6.68, 2.66], [5.56, 10.21, 8.18], [9.21, 0.77, 3.52], [1.56, 0.79, 4.22], [5.99, 10.14, 5.88], [3.48, 9.63, 4.46], [2.06, 5.93, 3.64], [8.45, 4.59, 4.7], [7.29, 1.48, 7.38], [3.71, 3.19, 6.04], [5.64, 6.41, 8.4], [7.6, 1.58, 5.21], [5.76, 1.44, 1.77], [0.26, 3.18, 0.3], [8.79, 5.99, 2.75], [1.15, 0.09, 7.96], [9.16, 5.98, 6.68], [8.22, 9.39, 5.29], [4.1, 4.82, 4.45], [3.73, 7.3, 4.77], [5.1, 3.58, 2.68], [4.63, 0.28, 0.15], [5.87, 8.25, 4.6], [6.11, 3.59, 5.5], [8.48, 9.82, 7.95], [2.84, 9.11, 1.17]], "Cr": [[0.76, 7.41, 2.11], [7.12, 5.1, 7.07], [3.59, 0.38, 6.6], [3.15, 6.98, 8.94], [10.06, 2.67, 4.62], [8.08, 5.98, 9.0], [3.29, 1.89, 8.32], [8.12, 3.09, 9.13], [9.79, 0.78, 6.11], [7.3, 7.85, 7.06], [7.21, 2.68, 3.35], [1.21, 4.56, 5.84], [6.72, 5.98, 0.84], [6.94, 10.19, 3.3], [4.59, 5.35, 0.16], [8.38, 1.96, 1.35], [4.75, 1.63, 4.34], [2.35, 4.25, 9.72], [9.07, 3.33, 6.71], [4.07, 2.74, 0.53], [6.96, 7.84, 2.32], [10.16, 6.55, 4.71], [3.17, 9.34, 8.93], [0.87, 5.03, 1.71], [1.12, 6.24, 7.46], [7.0, 8.36, 9.64], [0.75, 9.76, 2.28], [1.67, 2.12, 6.25], [0.71, 2.6, 8.25], [4.77, 9.43, 2.59], [2.15, 3.26, 3.72], [9.81, 0.9, 9.99], [4.73, 8.15, 6.98], [9.04, 7.37, 0.74]]}}, "density": {"method": "The volume that VASP's r²SCAN gave after the learned potential's quench.", "known_error": "Against 31 measured amorphous metals it was 3% high on average, and its root-mean-square error in a change was 9%.", "g_per_cm3": 7.65}}